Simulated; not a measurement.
{"formula": "ScMnGa", "space_group": "P6_3/mmc", "property": "Bader charges", "method": {"name": "r²SCAN, with Bader's analysis of the density", "program": "our DFT code", "known_error": "In our tests on over 100 crystals, our DFT code's and VASP's mean charges of an element differed by 0.01 e in the median, and by about 0.3 e at most, in perchlorates, where our DFT code's match a calculation with all the electrons."}, "notes": ["A Bader charge is not an oxidation state: in a salt it's usually smaller, and in an alloy it also counts how the atoms share the space.", "Our own script averages the atoms' charges, and gives any maximum of the density on a bond between two like atoms of a non-metal or metalloid to those atoms.", "Electrons between the atoms, as in an electride, count as an atom's unless the density has a maximum there.", "The remaining notes are on the crystal's structure and ground state.", "A non-collinear magnetic order, of which none was calculated, may be lower.", "r²SCAN can give a metal moments that are too large, or that the real one lacks, and can choose the wrong order.", "r²SCAN's large moments on Mn made several metals' volumes over 5% too large in our tests."], "caution": "The crystal's structure or ground state is in some doubt; see the notes after the results.", "values": {"mean_charges_e": {"Sc": 1.43, "Mn": -0.12, "Ga": -1.31}, "mean_basin_volumes_Å3": {"Sc": 11.9, "Mn": 17.6, "Ga": 23.4}}, "structure": {"cell": {"a": 4.473, "c": 6.107}, "sites": [["Sc", "2a", 0, 0, 0], ["Mn", "2c", "1/3", "2/3", 0.25], ["Ga", "2d", "1/3", "2/3", 0.75]], "relaxed_in": "r²SCAN", "starting_structure": "a calculated one from the Alexandria database"}, "ground_state": {"method": "r²SCAN", "program": "our DFT code", "energy_above_hull_meV_per_atom": 39, "magnetic_order": "antiferromagnetic"}, "notes_on_the_results": {"notes": ["The remaining notes are on the crystal's structure and ground state.", "The crystal lies 39 meV per atom above another structure of this formula, one from our own calculations in space group P-62m.", "In its magnetic order, a distortion strains the crystal by up to 0.4% and shifts atoms by up to 0.05 Å, which is averaged out in the structure that is given."]}, "run_times": {"this_property": ["Our DFT code, r²SCAN single point with Bader charges (24 atoms, 288 k-points, spin-polarised): 2.3 min on 16 vCPUs (Intel Xeon)."]}}